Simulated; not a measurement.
{"formula": "Ba3CaSn2O6", "space_group": "P-3m1", "property": "electric field gradients and quadrupole couplings", "method": {"name": "r²SCAN", "program": "dft", "known_error": "In our tests on 74 crystals, 83 quadrupole couplings of various elements lay typically 10% from the measured ones, and within 25% four times in five, though small ones can be far off."}, "notes": ["The gradients are for atoms at rest. Vzz is the tensor's principal value of largest size. A coupling is the size of eQVzz/h, for the isotope's tabulated quadrupole moment Q (Stone, IAEA, INDC(NDS)-0833, 2021). A site's number counts its element's sites in the structure's order.", "Spin–orbit coupling is left out, which can move the gradients at and beside Sn. In our tests it moved some heavy elements' by next to nothing, and Bi's in Bi₂Se₃ by over half.", "The remaining notes are on the crystal's structure and ground state.", "The gap in r²SCAN is typically 20 to 30% too narrow, by our tests."], "values": {"sites": {"Ba1": {"Vzz_1e21_V_per_m2": -22.0, "asymmetry": 0.0, "isotope": "137Ba", "quadrupole_coupling_size_MHz": 125, "highest_NQR_line_MHz": 62.7}, "Ba2": {"Vzz_1e21_V_per_m2": -3.29, "asymmetry": 0.0, "isotope": "137Ba", "quadrupole_coupling_size_MHz": 18.8, "highest_NQR_line_MHz": 9.39}, "Ca": {"Vzz_1e21_V_per_m2": -1.22, "asymmetry": 0.0, "isotope": "43Ca", "quadrupole_coupling_size_MHz": 1.21, "highest_NQR_line_MHz": 0.259}, "Sn": {"Vzz_1e21_V_per_m2": -25.6, "asymmetry": 0.0}, "O": {"Vzz_1e21_V_per_m2": 4.41, "asymmetry": 0.49, "Vzz_axis": "towards a neighbouring Sn", "isotope": "17O", "quadrupole_coupling_size_MHz": 2.73, "highest_NQR_line_MHz": 0.785}}}, "structure": {"cell": {"a": 6.116, "c": 7.067}, "sites": [["Ba", "1a", 0, 0, 0], ["Ba", "2d", "1/3", "2/3", 0.3766], ["Ca", "1b", 0, 0, 0.5], ["Sn", "2d", "1/3", "2/3", 0.8531], ["O", "6i", 0.1731, 0.8269, 0.6963]], "relaxed_in": "r²SCAN", "starting_structure": "a calculated one from the Alexandria database"}, "ground_state": {"method": "r²SCAN", "program": "dft", "energy_above_hull_meV_per_atom": 0, "magnetic_order": "none"}, "notes_on_the_results": {"notes": ["By Löwdin's projections, O's p orbital along the axis of Vzz holds 1.58 electrons, and the two across it 1.72 each on average. These counts move charge from anions to cations, so they compare only between sites with like neighbours, and to about 0.03 electron. In our tests an imbalance of under 0.2 electron followed the gradient poorly."]}, "run_times": {"this_property": ["r²SCAN single point with electric field gradients (12 atoms, 180 k-points): 9 s on 4 vCPUs (AMD EPYC).", "r²SCAN single point (12 atoms, 180 k-points): 11 s on 4 vCPUs (AMD EPYC).", "Together these used 80 vCPU-seconds."]}}